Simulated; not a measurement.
{"film": "amorphous Ga–Zn oxide (Ga:Zn = 2:1)", "defect": "one added H", "method": "Plane-wave PAW DFT in VASP 6.6.1, with the potentials In_d, Ga_d_GW, Zn, O and H, at 450 eV, in a periodic amorphous cell of about 72 metal atoms, made self-consistent at the one k-point (¼, ¼, ¼). Each run begins with a rough one in PBEsol, which in a charged cell gives a BRMIX warning, as it starts from neutral atoms. Every run is a single point at a structure that r²SCAN relaxed in our DFT code, in a cell that a learned potential had quenched. A defect's structure is a minimum from a search about one site. It needn't be the lowest there, nor its charge the stable one. The cell has one defect for about 100 O, and a uniform background cancels any charge. Its O are matched to the perfect film's by the least movement, which also names any vacant site, and a distance from the defect is from the nearest of that site and its H. r²SCAN and LAK are meta-GGAs, and HSE06 is a screened hybrid. A hyperfine coupling, as ESR or ENDOR sees it, is between the cell's one unpaired electron and a nucleus, with the atoms at rest, scalar relativity and no spin–orbit coupling. It has an isotropic (Fermi contact) part and a dipolar one, and its principal values include both. The core's polarisation is included for O, and left out for the metals. The nuclear g-factors are 5.586 for ¹H, −0.758 for ¹⁷O, 1.231 for ¹¹⁵In, 1.344 for ⁶⁹Ga and 0.350 for ⁶⁷Zn, from PySCF's table. An atom's spin is that within its own sphere, so the atoms' spins add up to less than one, and H's small sphere holds only about 37% of a neutral H atom's. The spread is the share of the atoms over which the spin lies, by the participation ratio of their spins' sizes. The pattern's standard deviation is that in field of all the ESR lines together, resolved splittings included, from the couplings of all the cell's In, Ga and H, taken as those isotopes, over all directions, at a g of 2 and in a much greater field. It isn't one line's width, and where one nucleus gives most of it, ESR may see separate lines. In, Ga and Zn count as bonded to O within 2.65, 2.35 and 2.5 Å, and to H within 2.45, 2.2 and 2.25, and H to O within 1.3.", "film's_making": "The film is modelled by 8 cubic, periodic and stoichiometric cells of 168 atoms, with no surface and no hydrogen of their own. A learned potential cooled each from a melt, at 10 K/ps from 1,900 to 700 K, at no pressure. r²SCAN relaxed the cells to zero pressure, though a cube keeps a shear stress of about 1 GPa, and aged them: it put a vacancy (neutral, and +2) or a proton at each O, or a hydride beside each metal atom, relaxed, undid that and relaxed again, and kept any form that was over 0.04 eV lower with no O–O or metal–metal bond. A wider search can still find lower ones. A sputtered or ALD film isn't made so, and its structure may differ.", "known_errors": "Such a form is almost never the stable one, and many sites have none. Of about 2,100, 99% lay over the mean of the two neighbouring charges in HSE06, and a neutral H atom by 1.7 to 3.2 eV. In eight small radicals in r²SCAN, each element's largest principal values were on average within 3% of those of PySCF with all electrons. In another, whose spin lies in a p orbital of O, r²SCAN's isotropic part there was 50% too large, and HSE06's 4%. At a Zn with spin in its d shell, the core's term that is left out can exceed the isotropic coupling. In six defects' cells in r²SCAN, four k-points moved the largest isotropic coupling by at most 3%, though in three the gap closed, so a larger cell, which wasn't tried, might not hold the electron so. LAK's and HSE06's values are at r²SCAN's structure, and would differ at their own. No second code has repeated a film.", "lab_check": "Against the largest principal values at ten nuclei, of interstitial Zn in ZnSe, H in CaF₂, muonium in MgO and the radicals ZnH, GaO and InO, HSE06's median miss was 5%, with eight within 30%, which passes our bars of 15% and three quarters. r²SCAN's was 5%, and LAK's 6%. But the only Ga and In among them, in GaO and InO, were 46 and 68% too small in HSE06, 30 and 44% in r²SCAN, and 10 and 12% in LAK. We found no measured coupling of a vacancy, or in a film.", "series": "Hyperfine couplings: added H atoms in amorphous Ga–Zn oxide (Ga:Zn = 2:1)", "cell": {"name": "cell 3, site 93", "atoms_with_no_defect": "Ga48 Zn24 O96", "side_Å": 12.69, "film's_density_g/cm³": 5.08}, "charge": "0", "hydrogen_is": "H on metal", "about_this_form": ["This form is a minimum in r²SCAN, but not in HSE06. Relaxing it in HSE06 in our DFT code led to another structure, with a move of 0.7 Å and a formation energy about 0.1 eV lower. All values here, HSE06's included, are at r²SCAN's structure."], "electrons": "one fewer than O²⁻, OH⁻, H⁻ and H₂ need, as with a neutral H atom or a hole on O", "energy_over_the_mean_of_the_two_neighbouring_charges'_forms_(at_−1,_the_one_that_was_searched_as_H⁻_on_metal)_in_HSE06_in_dft,_which_is_positive_if_this_form_is_never_the_stable_one_eV": 2.1, "spin's_spread": {"r²SCAN": 0.043, "LAK": 0.044, "HSE06": 0.036}, "atom_with_the_most_spin_in_its_sphere": {"r²SCAN": "H 168", "LAK": "H 168", "HSE06": "H 168"}, "nuclei,_which_are_any_H_and_the_atoms_with_the_most_spin_or_contact_density": [{"nucleus": "¹H of atom 168", "neighbours_(and_how_many_O_each_metal_has)": "Zn at 1.71 Å (4 O), Ga at 1.91 Å (5 O); nearest O at 2.35 and 2.36 Å", "spin_in_s,_p_and_d": {"r²SCAN": "0.230 0.001 0.000", "LAK": "0.229 0.001 0.000", "HSE06": "0.259 0.000 0.000"}, "isotropic_coupling_MHz": {"r²SCAN": 893, "LAK": 883, "HSE06": 990}, "principal_values_MHz": {"r²SCAN": [889, 892, 898], "LAK": [879, 882, 887], "HSE06": [986, 990, 995]}}, {"nucleus": "¹⁷O of atom 164", "neighbours_(and_how_many_O_each_metal_has)": "Ga at 1.87 Å (4 O), Zn at 2.00 Å (4 O), Ga at 2.03 Å (5 O), Zn at 2.04 Å (6 O)", "from_the_defect_Å": 2.36, "in_the_perfect_film": "Ga at 1.86 Å (4 O), Zn at 1.97 Å (4 O), Zn at 2.04 Å (6 O), Ga at 2.07 Å (5 O)", "moved_from_there_Å": 0.09, "spin_in_s,_p_and_d": {"r²SCAN": "0.005 0.096 0.000", "LAK": "0.005 0.101 0.000", "HSE06": "0.005 0.094 0.000"}, "isotropic_coupling_MHz": {"r²SCAN": -36.5, "HSE06": -35.4}, "principal_values_MHz": {"r²SCAN": [-17.5, -17.8, -74.4], "LAK": [-22.0, -22.3, -78.1], "HSE06": [-16.6, -16.9, -72.8]}}, {"nucleus": "⁶⁷Zn of atom 49", "neighbours": "O at 1.93, 1.96, 1.96 and 2.00 Å; H at 1.71 Å; nearest metal Ga at 2.88 Å", "from_the_defect_Å": 1.71, "in_the_perfect_film": "O at 1.91, 1.96, 1.96 and 1.97 Å; nearest metal Ga at 2.85 Å", "moved_from_there_Å": 0.11, "spin_in_s,_p_and_d": {"r²SCAN": "-0.009 0.000 0.092", "LAK": "-0.011 -0.002 0.100", "HSE06": "-0.009 0.003 0.079"}, "isotropic_coupling_MHz": {"r²SCAN": -43.9, "LAK": -46.3, "HSE06": -41.8}, "principal_values_MHz": {"r²SCAN": [-22.9, -46.1, -62.8], "LAK": [-24.1, -48.3, -66.5], "HSE06": [-21.8, -44.8, -58.9]}}, {"nucleus": "¹⁷O of atom 122", "neighbours_(and_how_many_O_each_metal_has)": "Ga at 1.79 Å (4 O), Zn at 1.93 Å (4 O), Zn at 1.98 Å (5 O)", "from_the_defect_Å": 2.39, "in_the_perfect_film": "Ga at 1.79 Å (4 O), Zn at 1.91 Å (4 O), Zn at 2.00 Å (6 O)", "moved_from_there_Å": 0.15, "spin_in_s,_p_and_d": {"r²SCAN": "0.004 0.067 0.000", "LAK": "0.004 0.070 0.000", "HSE06": "0.005 0.065 0.000"}, "isotropic_coupling_MHz": {"r²SCAN": -35.9, "LAK": -38.1, "HSE06": -36.0}, "principal_values_MHz": {"r²SCAN": [-22.9, -23.0, -61.8], "LAK": [-25.3, -25.5, -63.5], "HSE06": [-23.2, -23.4, -61.5]}}, {"nucleus": "⁶⁹Ga of atom 21", "neighbours": "O at 1.91, 1.91, 1.95, 1.98 and 2.04 Å; H at 1.91 Å; nearest metal Ga at 2.79 Å", "from_the_defect_Å": 1.91, "in_the_perfect_film": "O at 1.88, 1.90, 1.91, 1.98 and 2.03 Å; nearest metal Ga at 2.78 Å", "moved_from_there_Å": 0.06, "spin_in_s,_p_and_d": {"r²SCAN": "-0.007 0.000 0.018", "LAK": "-0.006 0.000 0.018", "HSE06": "-0.008 0.001 0.019"}, "isotropic_coupling_MHz": {"r²SCAN": -132, "LAK": -129, "HSE06": -149}, "principal_values_MHz": {"r²SCAN": [-113, -140, -144], "LAK": [-109, -137, -140], "HSE06": [-128, -158, -161]}}, {"nucleus": "⁶⁹Ga of atom 28", "neighbours": "O at 1.82, 1.85, 1.85 and 1.87 Å; nearest metal Ga at 3.03 Å", "from_the_defect_Å": 2.55, "in_the_perfect_film": "O at 1.81, 1.85, 1.85 and 1.86 Å; nearest metal Ga at 3.03 Å", "moved_from_there_Å": 0.05, "spin_in_s,_p_and_d": {"r²SCAN": "-0.002 -0.003 -0.001", "LAK": "-0.002 -0.003 -0.001", "HSE06": "-0.002 -0.003 -0.001"}, "isotropic_coupling_MHz": {"r²SCAN": -28.4, "LAK": -33.3, "HSE06": -28.7}, "principal_values_MHz": {"r²SCAN": [-27.7, -28.5, -28.9], "LAK": [-32.2, -33.4, -34.2], "HSE06": [-28.0, -28.9, -29.2]}}, {"nucleus": "⁶⁷Zn of atom 65", "neighbours": "O at 1.98, 1.99, 2.12, 2.12 and 2.27 Å; nearest metal Zn at 2.85 Å", "from_the_defect_Å": 2.8, "in_the_perfect_film": "O at 1.98, 2.00, 2.11, 2.24, 2.29 and 2.47 Å; nearest metal Zn at 2.87 Å", "moved_from_there_Å": 0.15, "spin_in_s,_p_and_d": {"r²SCAN": "-0.001 -0.001 0.000", "LAK": "-0.001 -0.001 0.000", "HSE06": "-0.001 -0.001 0.000"}, "isotropic_coupling_MHz": {"r²SCAN": -5.6, "LAK": -6.2, "HSE06": -5.4}, "principal_values_MHz": {"r²SCAN": [-5.4, -5.6, -5.9], "LAK": [-6.0, -6.2, -6.5], "HSE06": [-5.2, -5.4, -5.5]}}], "ESR_pattern's_standard_deviation_mT": {"whole": {"r²SCAN": 16.9, "LAK": 16.7, "HSE06": 18.7}, "without_the_nucleus_that_adds_most": {"r²SCAN": 5.5, "LAK": 5.4, "HSE06": 6.1}}, "run_times": ["r²SCAN single point with spin, and hyperfine couplings, in VASP (169 atoms): 1,727 s on 16 vCPUs (Intel Xeon).", "LAK single point with spin, and hyperfine couplings, in VASP (169 atoms): 1,483 s on 16 vCPUs (Intel Xeon).", "HSE06 single point with spin, and hyperfine couplings, in VASP (169 atoms): 2,750 s on 32 vCPUs (Intel Xeon)."]}